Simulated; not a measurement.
{"formula": "MnFe2O4", "space_group": "Fd-3m", "property": "the elastic constants, and the bulk, shear and Young's moduli", "method": {"name": "small strains, starting from the crystal as relaxed in r²SCAN+rVV10", "program": "our DFT code", "run_in": "r²SCAN+rVV10", "as_run": ["Our DFT code strained the relaxed crystal, in r²SCAN+rVV10."], "in_general": "The cell is strained slightly along each independent direction, its atoms are relaxed, and the elastic constants are read from the stresses, in the ground state's own method and magnetic order. The moduli are Hill's means for a dense polycrystal at 0 K. They say how a perfect crystal gives at first, and nothing of when it yields or breaks. Our DFT code, VASP or ABINIT gives the forces and stresses, and our own scripts fit the constants to them. Outside our DFT code they also relax the atoms, and they correct VASP's stress for its cutoff.", "caveats": ["The ground state's runs didn't search the filling of the open d or f shell, so a state of lower energy, perhaps with a gap, may have been missed.", "It is calculated as a normal spinel, with all the Mn on the tetrahedral sites. Real samples are partly inverted."]}, "notes": ["Our DFT code strained the relaxed crystal, in r²SCAN+rVV10."], "values": {"bulk_modulus_in_GPa": 175, "shear_modulus_in_GPa": 61, "Young's_modulus_in_GPa": 164}, "structure": {"origin_choice": 2, "cell": {"a": 8.434}, "sites": [["Mn", "8a", 0.125, 0.125, 0.125], ["Fe", "16d", 0.5, 0.5, 0.5], ["O", "32e", 0.259, 0.259, 0.259]], "relaxed_in": "r²SCAN+rVV10", "starting_structure": "a measured one from the Crystallography Open Database"}, "notes_on_the_results": {"notes": ["Elastic constants in GPa (atoms relaxed under strains of about 2%): C₁₁ = 228, C₁₂ = 148, C₄₄ = 80.6.", "A polycrystal, by Hill's mean: bulk modulus 175 GPa, shear modulus 60.9 GPa, Young's modulus 164 GPa, Poisson's ratio 0.34."]}, "run_times": {"this_calculation": ["Our DFT code, r²SCAN+rVV10 relaxation in a fixed cell for the elastic constants, 3 runs (14 atoms, 12×12×12 k-mesh, spin-polarised): from 23 s (1 step) to 4.7 min (5 steps) on 16 vCPUs (AMD EPYC), summing to 9.4 min."]}}